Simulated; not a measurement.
{"subject": "A step of wet etching: the Sc–N bond of ScCl₂(H₂O)–NHSc(OH)₂(H₂O), attacked in water by water, with 3 further water molecules", "context": "The cluster is a free molecule that stands for one site of ScN, with no lattice to hold it. A metal starts with at most four neighbours here, fewer than it has in many solids, and so may react far more easily than its film. Its levels include its uptake of water, which is taken to be fast, so they aren't like for like with a nonmetal's. It can take up only the case's own few waters, which it shares with any second metal, so it may still have too few. The etchant is met in rinses and every aqueous bath. Clusters and etchants are crossed systematically, so this needn't be a workable etch, and one step's rate isn't a film's etch rate.", "cluster_smiles": "[OH][Sc]([OH])(<-[OH2])[NH:2][Sc:1](<-[OH2])([Cl])[Cl]", "etchant_smiles": "[OH2:3]", "numbered_atoms": "1 is the centre, 2 leaves it, and 3 or an atom like it attacks. Protons on N, O, S and halogens are free to move, so the names are of the starting forms.", "total_charge": 0, "method": {"search": "A learned potential (OrbMol-v2), with a correction for the solvent that we fitted to DFT, searched at random for the complexes, intermediates and saddles, with protons passing directly or by way of the other molecules. It kept only paths on which the named etchant breaks the named bond, though a water may bind the centre too, and which leave the cluster's other bonds whole. So an attack by another of the molecules, on another bond or on a capping group may be faster. It also left out structures with a further bridge to a metal, which can be much lower. Most of that search ran on a quicker network that we taught to copy the potential, which then refined the lowest. A second search tried more of the waters on each metal, and other ways of sharing them and their protons, at the minima and saddles of the likelier paths, and a third did so again at those that then seemed to decide the barrier. DFT converged those that seemed clearly lower, and ωB97M-V chose among them. B3LYP-D4 binds each of a metal's ligands about 10 kJ/mol more weakly than ωB97M-V. That, and its liking for H₃O⁺, were then allowed for in choosing those forms, the paths and the side wells. All structures are closed shells, so no path by way of radicals, or of the solid's own electrons and holes, was searched.", "structures_and_vibrations": "B3LYP-D4 in PySCF, in a C-PCM continuum of water with SMD's radii (but at least 2 Å for metals), then converged the lowest candidates, followed each saddle downhill to both its ends by relaxations in short steps, and gave the vibrations, by differences of its forces. Its basis is def2-SVP on H to F, and def2-TZVP on heavier atoms without the main groups' f functions, with diffuse functions on N, chalcogens and halogens. Every structure, vibration and energy here is from DFT or beyond. ", "energies": "Final energies are single points by PySCF, in the def2-TZVPD basis with density fitting, in SMD's continuum of water at 25 °C, with SMD18's radii for Br and I and at least 2 Å for each metal. Elements past Kr have def2's scalar-relativistic core potentials, and there is no other relativity, no spin–orbit coupling and no counterpoise correction. The second continuum is C-PCM, with 1.2 times the van der Waals radii (1.32 Å for H, and at least 2.4 Å for metals) and no surface tensions. The values in a vacuum are on the same structures. There most ions with two or more negative charges don't bind their last electrons, which only the basis holds in. CCSD(T) is a composite estimate of its basis limit in a vacuum, with ωB97M-V's solvation energy added: Hartree–Fock in quadruple zeta, MP2's correlation extrapolated from triple and quadruple zeta (both by PySCF), and Psi4's DLPNO-CCSD(T) less its local MP2 in triple zeta, with its normal cut-offs, but for a tight one on pairs and looser ones on triples. The bases are jun-cc-pV(n+d)Z for H, B to F and Al to Cl, cc-pwCVnZ for the d block, and aug-cc-pwCVnZ less its highest diffuse shell for the heavier p block, with core potentials from Cu on. The d block's outer cores and the heavier p block's d shells are correlated, and other cores are frozen. On 14 small reactions of ours, the local approximation was 0.014 eV (0.6% of their mean size) from canonical CCSD(T) on average, and at most 0.04 eV (3%), and bound every complex a little too weakly.", "charges_and_bond_orders": "Charges, Wiberg's bond orders (both in intrinsic atomic orbitals) and frontier levels are ωB97M-V's in SMD. Atoms are numbered by their lines in that point's own structure, and angles are in degrees.", "free_energies": "A free energy adds to each method's energy the zero-point and thermal terms of a rigid rotor and harmonic oscillator, with Grimme's free-rotor entropy for soft modes, at 1 mol/L. Each state is the lowest arrangement that was found for it, with no symmetry number or entropy of conformers, so values are for one bond. Changes of conformer and of hydrogen bonds, the moves of protons away from an intermediate's centre or within the reactants' and products' complexes, and a metal's uptake of water are all taken to be fast.", "barriers_and_rates": "The barrier is the largest rise in free energy along the path, from the separate reactants, their complex, or any intermediate that is reached before that rise's top. B3LYP-D4, with estimated thermal terms, judges which minima off the path are so reached. But where such a minimum seemed deep enough to raise the barrier, and its way in lay within about 30 kJ/mol of that top, ωB97M-V at 25 °C settles it for all methods. Every method's barrier is along the path that is lowest by ωB97M-V, which needn't be its own lowest. Rates are Eyring's, with no tunnelling or recrossing. The continuum is that of pure water at 25 °C at every temperature, which is a rough stand-in for a hot or concentrated bath, and its own entropy is counted in the energy. Bringing molecules together costs a gas's entropy here, so a barrier from the separate reactants probably grows too fast with temperature, by roughly 15 kJ/mol in 100 K, and these rates give no reliable activation energy."}, "known_errors": "These calculations missed their check against measurements, in every method. On 31 measured rates of molecules in water, ωB97M-V's barriers are 13 kJ/mol (17%) off on average, which is over a hundredfold in rate. It orders 49 of 53 clearly different pairs of molecules' rates rightly, but its differences are about as far off as the measured ones are large. Against 19 etch rates of Si, Ge and their compounds, each taken as one site's barrier, it's 27 kJ/mol (30%) off, and orders only 16 of 21 clear pairs rightly, so it doesn't predict selectivities. Its 22 activation energies are 30 kJ/mol (51%) too low on average. No molecule tested an oxidation, fluoride's attack on Si, or any bond of Si or Ge but Si–O, and nothing tested HfO₂, ZrO₂, a low-k film or any III–V compound but AlN. For metals, ωB97M-V's barriers are 15 kJ/mol (29%) too low on average for eight exchanges on dissolved Al and Ga. Against nine etch rates of metals' oxides they are 44 (54%) too low, and order only 8 of 14 clear pairs rightly. In our own tests, three new searches in place of the one, with an earlier and less thorough way of following them up, moved 102 barriers by 4 kJ/mol (6%) on average, 13 of them by over 10, and by at most 26. Converging and vibrating the structures again in a triple-zeta basis on every atom moved 21 smaller cases' barriers by 1.2 kJ/mol (1.4%) on average, and by at most 4. The forces leave out the grid's response. Adding it, on a finer grid, moved 34 structures' free energies by 0.3 kJ/mol on average (0.4% of a typical barrier), and by at most 3.", "separate_reactants": {"about": "The zero of every level is the cluster alone at 1 mol/L, and the etchant together with its waters at 13.8 mol/L, which is pure water's 55.3 shared among such clusters, each in the continuum. The cluster's form has NH₂(Sc)(Sc) and OH(Sc) in place of the named form's NH(Sc)(Sc) and OH₂(Sc), since none was found that is clearly lower by ωB97M-V. Its metal has taken up no more water there, so the other levels include any that it then binds.", "cluster": {"centre": "Sc6", "centre's_charge": 1.23, "centre's_neighbours": [{"atoms": "Sc6–N5", "group": "NH₂(Sc), which leaves", "length_ang": 2.129, "bond_order": 0.54, "charge": -1.03, "hydrogen_bonds_accepted": 0}, {"atoms": "Sc6–O7", "group": "OH", "length_ang": 1.949, "bond_order": 0.73, "charge": -0.84, "hydrogen_bonds_accepted": 1, "angle_from_the_leaving_atom": 103}, {"atoms": "Sc6–Cl8", "group": "Cl", "length_ang": 2.387, "bond_order": 0.82, "charge": -0.51, "hydrogen_bonds_accepted": 0, "angle_from_the_leaving_atom": 111}, {"atoms": "Sc6–Cl9", "group": "Cl", "length_ang": 2.381, "bond_order": 0.82, "charge": -0.51, "hydrogen_bonds_accepted": 0, "angle_from_the_leaving_atom": 106}], "highest_filled_eV": -10.532, "lowest_empty_eV": 0.423}, "etchant_with_its_waters": {"molecules": "4 H₂O", "highest_filled_eV": -11.552}}, "mechanism": "hydrolysis, in which the metal's uptake of water isn't counted as a step of its own", "lowest_path_found": [{"point": "the reactants' complex", "molecules": "Sc₂H₁₅NO₈Cl₂", "free_energy_at_25_C_kJ_per_mol": {"ωB97M-V": -108.9, "PBE0-D3(BJ)": -80.8, "r²SCAN-D4": -98.2, "LC-ωPBE-D3(BJ)": -98.5, "ωB97M-V in C-PCM": -139.0}, "energy_without_thermal_terms_by_ωB97M-V_kJ_per_mol": -165.3, "centre": "Sc6", "centre's_charge": 1.15, "centre's_neighbours": [{"atoms": "Sc6–N5", "group": "NH₂(Sc), which leaves", "length_ang": 2.196, "bond_order": 0.45, "charge": -1.0, "hydrogen_bonds_accepted": 0}, {"atoms": "Sc6–Cl8", "group": "Cl", "length_ang": 2.489, "bond_order": 0.67, "charge": -0.59, "hydrogen_bonds_accepted": 0, "angle_from_the_leaving_atom": 92}, {"atoms": "Sc6–Cl9", "group": "Cl", "length_ang": 2.523, "bond_order": 0.63, "charge": -0.6, "hydrogen_bonds_accepted": 0, "angle_from_the_leaving_atom": 160}, {"atoms": "Sc6–O10", "group": "OH₂", "length_ang": 2.193, "bond_order": 0.33, "charge": -0.74, "hydrogen_bonds_accepted": 0, "angle_from_the_leaving_atom": 81}, {"atoms": "Sc6–O11", "group": "OH", "length_ang": 2.012, "bond_order": 0.64, "charge": -0.86, "hydrogen_bonds_accepted": 1, "angle_from_the_leaving_atom": 98}, {"atoms": "Sc6–O12", "group": "OH₂", "length_ang": 2.301, "bond_order": 0.26, "charge": -0.71, "hydrogen_bonds_accepted": 0, "angle_from_the_leaving_atom": 83}], "imaginary_modes_counted_as_real_per_cm": ["22i"]}, {"point": "saddle 1", "what": "Between the two ends of its descents, Sc6–N5 breaks and H15 moves from O10 to N5.", "unstable_mode_per_cm": "1112i", "that_mode_mostly_changes": ["N5–H15", "O10–H15"], "free_energy_at_25_C_kJ_per_mol": {"ωB97M-V": -40.3, "PBE0-D3(BJ)": -22.2, "r²SCAN-D4": -45.4, "LC-ωPBE-D3(BJ)": -34.5, "ωB97M-V in C-PCM": -65.8}, "energy_without_thermal_terms_by_ωB97M-V_kJ_per_mol": -94.0, "centre": "Sc6", "centre's_charge": 1.17, "centre's_neighbours": [{"atoms": "Sc6–N5", "group": "NH₂(Sc), which leaves", "length_ang": 2.589, "bond_order": 0.18, "charge": -0.95, "hydrogen_bonds_accepted": 1}, {"atoms": "Sc6–O7", "group": "OH₂", "length_ang": 2.179, "bond_order": 0.35, "charge": -0.74, "hydrogen_bonds_accepted": 0, "angle_from_the_leaving_atom": 103}, {"atoms": "Sc6–Cl8", "group": "Cl", "length_ang": 2.492, "bond_order": 0.64, "charge": -0.58, "hydrogen_bonds_accepted": 0, "angle_from_the_leaving_atom": 83}, {"atoms": "Sc6–Cl9", "group": "Cl", "length_ang": 2.417, "bond_order": 0.81, "charge": -0.51, "hydrogen_bonds_accepted": 0, "angle_from_the_leaving_atom": 161}, {"atoms": "Sc6–O10", "group": "OH₂", "length_ang": 2.152, "bond_order": 0.38, "charge": -0.82, "hydrogen_bonds_accepted": 0, "angle_from_the_leaving_atom": 63}, {"atoms": "Sc6–O11", "group": "OH", "length_ang": 2.016, "bond_order": 0.59, "charge": -0.89, "hydrogen_bonds_accepted": 1, "angle_from_the_leaving_atom": 81}], "other_changing_bonds": [{"atoms": "N5–H15", "length_ang": 1.357, "bond_order": 0.37}, {"atoms": "O10–H15", "length_ang": 1.174, "bond_order": 0.45}]}, {"point": "the products' complex", "molecules": "ScH₇O₄Cl₂ + ScH₈NO₄", "free_energy_at_25_C_kJ_per_mol": {"ωB97M-V": -156.4, "PBE0-D3(BJ)": -137.5, "r²SCAN-D4": -154.2, "LC-ωPBE-D3(BJ)": -151.2, "ωB97M-V in C-PCM": -192.5}, "energy_without_thermal_terms_by_ωB97M-V_kJ_per_mol": -212.4, "centre": "Sc6", "centre's_charge": 1.16, "centre's_neighbours": [{"atoms": "Sc6–N5", "group": "NH₃(Sc), which leaves", "length_ang": 6.244, "bond_order": 0, "charge": -0.81, "hydrogen_bonds_accepted": 0}, {"atoms": "Sc6–O3", "group": "OH₂", "length_ang": 2.282, "bond_order": 0.27, "charge": -0.71, "hydrogen_bonds_accepted": 0}, {"atoms": "Sc6–O7", "group": "OH₂", "length_ang": 2.165, "bond_order": 0.36, "charge": -0.73, "hydrogen_bonds_accepted": 0}, {"atoms": "Sc6–Cl8", "group": "Cl", "length_ang": 2.485, "bond_order": 0.67, "charge": -0.59, "hydrogen_bonds_accepted": 0}, {"atoms": "Sc6–Cl9", "group": "Cl", "length_ang": 2.473, "bond_order": 0.7, "charge": -0.57, "hydrogen_bonds_accepted": 0}, {"atoms": "Sc6–O11", "group": "OH₂", "length_ang": 2.17, "bond_order": 0.36, "charge": -0.74, "hydrogen_bonds_accepted": 0}, {"atoms": "Sc6–O13", "group": "OH", "length_ang": 1.987, "bond_order": 0.69, "charge": -0.84, "hydrogen_bonds_accepted": 1}]}], "barrier": {"at_25_C_kJ_per_mol": {"ωB97M-V": 68.6, "PBE0-D3(BJ)": 58.5, "r²SCAN-D4": 52.8, "LC-ωPBE-D3(BJ)": 64.0, "ωB97M-V in C-PCM": 73.2}, "range_over_the_methods_kJ_per_mol": 20.4, "that_range_as_percent_of_ωB97M-V's_barrier": 30, "by_ωB97M-V_it_runs": "from the reactants' complex to saddle 1", "its_parts_by_ωB97M-V_kJ_per_mol": {"energy_in_a_vacuum": 111.1, "the_continuum": -39.8, "zero_point_energy": -7.8, "thermal_enthalpy": -4.2, "minus_T_times_entropy": 9.3}, "the_same_rise_by_the_structures'_B3LYP-D4_kJ_per_mol": 64.4}, "rates": [{"celsius": 25, "barrier_by_ωB97M-V_kJ_per_mol": 68.6, "log10_of_the_rate_per_second_in_pure_water": {"ωB97M-V": 0.8, "PBE0-D3(BJ)": 2.5, "r²SCAN-D4": 3.5, "LC-ωPBE-D3(BJ)": 1.6, "ωB97M-V in C-PCM": 0.0}}, {"celsius": 80, "barrier_by_ωB97M-V_kJ_per_mol": 70.0, "log10_of_the_rate_per_second_in_pure_water": {"ωB97M-V": 2.5, "PBE0-D3(BJ)": 4.0, "r²SCAN-D4": 4.8, "LC-ωPBE-D3(BJ)": 3.2, "ωB97M-V in C-PCM": 1.8}}, {"celsius": 160, "barrier_by_ωB97M-V_kJ_per_mol": 72.2, "log10_of_the_rate_per_second_in_pure_water": {"ωB97M-V": 4.2, "PBE0-D3(BJ)": 5.5, "r²SCAN-D4": 6.2, "LC-ωPBE-D3(BJ)": 4.8, "ωB97M-V in C-PCM": 3.7}}], "net_reaction": {"about": "That bond's reaction with the neutral reagent, between separate molecules in the continuum with no explicit water, each at 1 mol/L but for water, which is pure. The form of [OH][Sc]([OH])(<-[OH2])[NH][Sc](<-[OH2])([Cl])[Cl] that is used has NH₂(Sc)(Sc) and OH(Sc) in place of the named form's NH(Sc)(Sc) and OH₂(Sc), since none was found that is clearly lower by ωB97M-V. The form of [NH2][Sc]([OH])([OH])<-[OH2] that is used has NH₃(Sc) and OH(Sc) in place of the named form's NH₂(Sc) and OH₂(Sc), since none was found that is clearly lower by ωB97M-V. Against eight measured equilibria, ωB97M-V's net reactions are 28 kJ/mol (109%) too favourable for the four in which HF replaces a borate's OH, and 6 (47%) off on average for the rest.", "smiles": "O + [OH][Sc]([OH])(<-[OH2])[NH][Sc](<-[OH2])([Cl])[Cl] >> [NH2][Sc]([OH])([OH])<-[OH2] + [OH][Sc](<-[OH2])([Cl])[Cl]", "free_energy_at_25_C_kJ_per_mol": {"ωB97M-V": -47.9, "PBE0-D3(BJ)": -40.1, "r²SCAN-D4": -46.1, "LC-ωPBE-D3(BJ)": -44.5, "CCSD(T)": -46.2, "ωB97M-V in C-PCM": -49.7}, "energy_without_thermal_terms_by_ωB97M-V_kJ_per_mol": -17.2}, "starts_in_the_search": 12217, "series": ["MCl₂(H₂O)–NHM(OH)₂(H₂O), in which what changes is the element M", "ScCl₂(H₂O)–NHSc(OH)₂(H₂O) with each etchant"], "structures_ang": {"the separate cluster": ["O -0.447 -0.907 1.750", "Sc -0.114 -1.433 -0.293", "O -1.420 -2.683 -0.954", "O 1.736 -1.859 -0.583", "N -0.425 0.530 -1.182", "Sc 0.366 2.168 -0.075", "O 0.136 1.602 1.776", "Cl -0.816 4.180 -0.576", "Cl 2.656 2.326 -0.706", "H -1.290 -1.116 2.184", "H -1.351 -3.547 -1.381", "H -0.036 0.534 -2.133", "H 2.232 -2.561 -1.023", "H -1.438 0.659 -1.299", "H 0.461 2.026 2.584", "H -0.251 0.081 1.909"], "the reactants' complex": ["O -1.025 -1.849 -0.414", "Sc -1.457 0.103 0.538", "O -1.070 -1.187 2.391", "O -2.261 1.477 1.694", "N 0.647 0.725 0.649", "Sc 2.176 0.015 -0.757", "O -3.515 -0.900 0.535", "Cl 3.662 -0.763 1.082", "Cl 3.879 0.031 -2.619", "O 0.773 0.873 -2.208", "O 1.434 -1.826 -1.086", "O 2.998 2.149 -0.500", "O -1.621 0.911 -1.318", "H -1.253 -2.668 0.048", "H 0.807 0.590 -3.133", "H -3.733 -1.503 -0.193", "H -3.020 1.421 2.289", "H 1.001 0.546 1.593", "H -4.285 -0.319 0.636", "H 0.615 1.748 0.572", "H -0.403 -1.888 2.317", "H -0.869 -0.720 3.218", "H 1.925 -2.605 -0.791", "H -0.038 -1.925 -0.690", "H 3.005 2.551 0.383", "H 3.875 2.322 -0.879", "H -2.032 1.780 -1.430", "H -0.215 0.910 -1.926"], "saddle 1": ["O -0.926 -1.749 -2.690", "Sc -0.194 -1.217 -0.619", "O 1.774 -1.801 -1.610", "O 0.304 0.703 -1.614", "N 1.048 -0.298 1.051", "Sc -0.253 1.797 1.839", "O -2.140 1.633 0.761", "Cl -1.252 0.177 3.449", "Cl -0.763 3.897 2.923", "O 1.668 1.445 2.742", "O 0.582 2.539 0.161", "O -0.228 -3.024 0.144", "O -2.091 -0.691 -0.212", "H -1.858 -2.007 -2.776", "H 1.542 0.564 1.976", "H -0.257 0.998 -2.346", "H 0.413 1.495 -0.976", "H 1.913 -0.305 0.498", "H -2.212 0.682 0.352", "H 1.092 -1.141 1.633", "H 2.095 -1.279 -2.363", "H 1.933 -2.730 -1.840", "H 0.299 3.408 -0.156", "H -0.422 -2.391 -3.216", "H 0.491 -3.659 0.259", "H -2.225 2.250 0.018", "H -2.712 -1.311 0.195", "H 2.380 2.016 2.416"], "the products' complex": ["O -2.419 -3.209 0.500", "Sc -1.443 -1.498 0.550", "O 2.015 3.302 -0.427", "O 0.071 -1.158 1.824", "N -2.958 -0.685 2.094", "Sc 2.172 1.095 -0.987", "O 1.326 0.914 0.998", "Cl 2.698 1.725 -3.333", "Cl 4.489 1.264 -0.139", "O -1.876 0.090 -0.617", "O 0.105 1.340 -1.600", "O -0.007 -2.232 -0.929", "O 2.152 -0.882 -1.182", "H -3.360 -3.331 0.685", "H -0.708 0.846 -1.196", "H -0.317 -2.493 -1.809", "H -0.062 1.444 -2.548", "H -2.992 -1.267 2.936", "H 0.910 1.682 1.415", "H -3.914 -0.649 1.729", "H 2.823 3.840 -0.422", "H -2.633 0.674 -0.468", "H 0.849 0.075 1.348", "H 1.350 3.830 -0.897", "H -2.730 0.263 2.405", "H 0.865 -1.710 -1.058", "H 2.937 -1.435 -1.064", "H 0.655 -1.836 2.190"]}, "run_times": ["search by a learned potential (OrbMol-v2) plus a model of solvation (28 atoms): 608 s on 32 vCPUs (Intel Xeon).", "convergence of saddles, with the descents to their ends, by B3LYP-D4 in C-PCM water, in PySCF, 2 runs (28 atoms): 1,027 to 1,246 s each on 16 vCPUs (AMD EPYC).", "relaxation of the lowest candidates by B3LYP-D4 in C-PCM water, in PySCF, 4 runs (28 atoms): 373 to 978 s each on 16 vCPUs (AMD EPYC, Intel Xeon).", "search by a learned potential (OrbMol-v2) plus a model of solvation, 10 runs (11 to 28 atoms): 44 to 723 s each on 16 vCPUs (AMD EPYC, Intel Xeon).", "vibrations by B3LYP-D4 in C-PCM water, in PySCF, 3 runs (28 atoms): 847 to 1,323 s each on 32 vCPUs (AMD EPYC, Intel Xeon).", "def2-TZVPD single points in PySCF, in four functionals in SMD water, and in ωB97M-V also in C-PCM and a vacuum, 6 runs (28 atoms): 930 to 1,311 s each on 8 vCPUs (AMD EPYC, Intel Xeon).", "relaxation of the lowest candidates by B3LYP-D4 in C-PCM water, in PySCF (16 atoms): 390 s on 8 vCPUs (AMD EPYC).", "vibrations by B3LYP-D4 in C-PCM water, in PySCF (16 atoms): 499 s on 16 vCPUs (AMD EPYC).", "relaxation of the lowest candidates by B3LYP-D4 in C-PCM water, in PySCF, 4 runs (3 to 12 atoms): 17 to 205 s each on 4 vCPUs (AMD EPYC, Intel Xeon).", "vibrations by B3LYP-D4 in C-PCM water, in PySCF, 4 runs (3 to 12 atoms): 7 to 235 s each on 4 vCPUs (AMD EPYC, Intel Xeon).", "search by a learned potential (OrbMol-v2) plus a model of solvation, 2 runs (3 to 8 atoms): 10 to 201 s each on 4 vCPUs (AMD EPYC).", "def2-TZVPD single points in PySCF, in four functionals in SMD water, and in ωB97M-V also in C-PCM and a vacuum, 5 runs (3 to 16 atoms): 18 to 586 s each on 4 vCPUs (AMD EPYC, Intel Xeon)."]}